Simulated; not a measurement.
{"formula": "BaVO3", "space_group": "Pm-3m", "property": "pair of antisites", "of": {"defect": "Ba and V on each other's sites", "charge": 0}, "method": {"name": "r²SCAN+U (U = 1 eV on V) supercell, relaxed in a fixed cell", "program": "dft", "known_error": "It wasn't checked against measurement; in seven tests a larger cell changed it by up to 0.34 eV, and may change it by more where the two atoms aren't neighbours or leave their sites."}, "notes": ["The remaining notes are on the crystal's structure and ground state.", "A real form can lie above another if it is made at high pressure or temperature. DFT can also misrank two forms, as r²SCAN puts rutile above anatase, and hcp Co above bcc.", "r²SCAN+U can choose the wrong magnetic order, or give one to a crystal that really has none.", "A U can give moments to a compound with one d electron that really has none, as it does the metal SrVO₃, and VO₂, whose ions really pair."], "caution": "The crystal's structure or ground state is in some doubt; see the notes after the results.", "values": {"energy_to_exchange_two_nearby_atoms_eV": null}, "structure": {"cell": {"a": 3.939}, "sites": [["Ba", "1a", 0, 0, 0], ["V", "1b", 0.5, 0.5, 0.5], ["O", "3c", 0, 0.5, 0.5]], "relaxed_in": "r²SCAN+U (U = 1 eV on V)", "starting_structure": "a calculated one from the Materials Project"}, "ground_state": {"method": "r²SCAN+U", "program": "dft", "energy_above_hull_meV_per_atom": 95, "magnetic_order": "ferromagnetic"}, "notes_on_the_results": {"notes": ["Its energy isn't settled. The crystal itself has a lower form, into which the defect lets it relax. With both atoms back on their own sites, the supercell of 60 atoms relaxes to 18 meV per atom under the crystal, or 1.10 eV in all. There O has moved furthest, by 0.14 Å, and to within 0.1 Å the space group is C2/m. In a supercell of 60 atoms that repeats every 9.6 Å, the calculation gave 5.73 eV for the exchange of Ba–V (3.41 Å). The swap is set against the supercell relaxed without it, which lies 1.10 eV under the undistorted crystal. A lone swap's energy in this crystal may be very different, so nothing here counts as a value. A learned potential (PET-OMat) finds the crystal itself ready to distort, as DFT does, so DFT started from the undistorted crystal. Other minima weren't looked for, and one may be lower.", "The remaining notes are on the crystal's structure and ground state.", "Another structure of this formula, one from the Materials Project in space group C2, lies 29 meV per atom below the crystal.", "The lowest calculated mixture of competing phases rests on the fitted energy of V, with which that metal's compounds are usually off by 0.1 eV for each of its atoms, and seldom by over 0.3. Alloys and other metal-rich compounds of V are left out in r²SCAN+U, and one of them might lower the mixture.", "The V ions lie on a symmetry axis and, by a rough count from the net moment, may have their d level partly filled, and no run started from a Jahn–Teller distortion that alternates from ion to ion. So r²SCAN+U could have missed a gap that needs such a distortion, or an order of the orbitals or charges.", "The crystal comes out as a metal with its U, which suits insulators: a U favours moments, and an order of charges or orbitals that would open a gap can be missed."]}, "run_times": {"this_property": ["The learned potential PET-OMat, relaxations of a supercell with an antisite pair (60 atoms, 1 defect position): 38 s on 16 vCPUs (AMD EPYC).", "r²SCAN+U relaxation in a fixed cell, 2 runs (60 atoms, 3×3×3 k-mesh, spin-polarised): 3.8 min (12 steps) and 13 min (35 steps) on 16 vCPUs (AMD EPYC).", "r²SCAN+U single point, 3 runs (60 atoms, spin-polarised): from 92 s (3×3×3 k-mesh) to 9.5 min (6×6×6 k-mesh) on 16 vCPUs (AMD EPYC), summing to 20 min.", "r²SCAN+U single point, 2 runs (5 atoms, spin-polarised): 14 s (324 k-points) and 59 s (2,592 k-points) on 4 vCPUs (AMD EPYC).", "Together these used 10 vCPU-hours.", "Its runs, timed or not, include those on the perfect crystal."]}}